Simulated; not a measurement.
{"formula": "K2Pa2UTe6", "space_group": "C2/m", "property": "electric field gradients and quadrupole couplings", "method": {"name": "r²SCAN+rVV10", "program": "dft", "known_error": "In our tests on 74 crystals, none a known magnet or with a U, 83 quadrupole couplings lay typically 10% from the measured ones, but small ones can be far off, and in four salts with nearly degenerate d orbitals Fe's Mössbauer splittings were mostly 1.6 to 3 times too large."}, "notes": ["The gradients are for atoms at rest. Vzz is the tensor's principal value of largest size. A coupling is the size of eQVzz/h, for the isotope's tabulated quadrupole moment Q (Stone, IAEA, INDC(NDS)-0833, 2021). A site's number counts its element's sites in the structure's order.", "Spin–orbit coupling is left out, which can move the gradients at and beside Pa, U and Te. In our tests it moved some heavy elements' by next to nothing, and Bi's in Bi₂Se₃ by over half.", "The gradients are those of the magnetic state, whose order, uneven filling of the orbitals or slight distortion can give a site a gradient or an asymmetry that the structure's symmetry forbids. Where it makes a site's atoms differ, the largest is given. An NQR line leaves out the hyperfine field of that order, which would split it.", "The remaining notes are on the crystal's structure and ground state.", "Few compounds of Pa have been made, so a missing competing phase is likelier than usual.", "A partly filled 5f shell has several states in r²SCAN, and a calculation can end in one that is up to 0.1 eV per atom above the lowest, with another gap and another ranking of the magnetic orders. In our tests, r²SCAN's volumes for metals with moments on uranium, plutonium or americium ran from 6% too small to 15% too large.", "The ground state's moments on protactinium and uranium are the spins alone, without the orbital moments that spin–orbit coupling brings. The real moments on protactinium and uranium, and their order, may be quite different, and in many such metals they vanish.", "DFT can miss strong correlation in the 5f bands of protactinium and uranium, so the real states at the Fermi level may be quite different.", "r²SCAN+rVV10 can give a metal moments that are too large, or that the real one lacks, and can choose the wrong order."], "caution": "Some of these results are doubtful; see the notes after them.", "structure": {"cell": {"a": 7.715, "b": 13.122, "c": 8.687, "beta": 106.46}, "sites": [["K", "4g", 0, 0.1661, 0], ["Pa", "4h", 0, 0.334, 0.5], ["U", "2c", 0, 0, 0.5], ["Te", "4i", 0.2663, 0, 0.2821], ["Te", "8j", 0.2426, 0.1672, 0.7171]], "relaxed_in": "r²SCAN+rVV10", "starting_structure": "a calculated one from the Alexandria database"}, "values": {"sites": {"K": {"Vzz_1e21_V_per_m2": -0.8, "asymmetry": 0.04, "Vzz_axis": "at 45° to its shortest bond (to Te)", "isotope": "39K", "quadrupole_coupling_size_MHz": 1.16, "highest_NQR_line_MHz": 0.582}, "Pa": {"Vzz_1e21_V_per_m2": null}, "U": {"Vzz_1e21_V_per_m2": null}, "Te1": {"Vzz_1e21_V_per_m2": 1.63, "asymmetry": 0.32}, "Te2": {"Vzz_1e21_V_per_m2": 0.62, "asymmetry": 0.96}}}, "ground_state": {"method": "r²SCAN+rVV10", "program": "dft", "energy_above_hull_meV_per_atom": 39, "magnetic_order": "ferromagnetic", "kind_of_order_is_decided_in_this_method": false}, "notes_on_the_results": {"notes": ["In 10²¹ V/m², Vzz comes out as +6.54 (asymmetry 0.80) at Pa and +3.63 (asymmetry 0.97) at U. That isn't given as a value, since the f shell may be partly filled, and this calculation can't be relied on for which of its orbitals are filled.", "At Te1 and Te2, a coarser mesh of k-points may change the gradient by up to a quarter, or by 0.04 × 10²¹ V/m² where it is small.", "Where the asymmetry is near 1, Vzz's sign and axis say little.", "The remaining notes are on the crystal's structure and ground state.", "The magnetic order is undecided, since the lowest states are too close to rank with confidence.", "Spin–orbit coupling takes the ground state's density of states at the Fermi level from 0.51 to 0.61 per eV per atom."]}, "run_times": {"this_property": ["r²SCAN+rVV10 single point with electric field gradients, 2 runs (11 atoms, spin-polarised): 3.1 min (480 k-points) and 4.4 min (245 k-points) on 16 vCPUs."]}}